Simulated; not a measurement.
{"formula": "NiCr2O6", "space_group": "P-1", "property": "orbital make-up of the electronic states", "method": {"name": "r²SCAN+U (U = 2.4 eV on Ni and 1 eV on Cr), with Löwdin's projections of the states", "program": "our DFT code", "known_error": "In our tests on eleven compounds of Cr to Ni, VASP's U, which acts on other orbitals than our DFT code's, gave the d states 1 to 9 points more of the valence edge, in one made the lowest empty state another band's, and moved the d states' centre up by up to 0.4 eV and the anion's p down by up to 0.6 in the five where those were compared, while another choice of orbitals often changes a share by 10 to 60% of itself."}, "notes": ["Our DFT code projects the states on free atoms' orbitals, made orthogonal by Löwdin's method, and our own script averages over energy, so counts and shares are approximate.", "A shell's centre is the mean energy of the middle 80% of its filled states, over all its element's atoms, and its marks are the means around their 10% and 90% points. Its count includes its share of the bonds, so a formally empty shell has one too.", "What a shell has below the lowest energy that is counted, as in the 2s bands of N, O and F, is left out, so its count can be short.", "Energies are from the valence-band top, and states are counted down to −12 eV. A shell may have gaps between its marks, so its centre is a mean and needn't be a level. Weight in a distant band can pull a mark far out, and the centre too.", "The U lowers the filled states of the shell that it acts on and raises the empty ones, so these figures depend on its size.", "The shares of the highest filled and the lowest empty state are means over any states that are degenerate with them. Those within 0.3 eV can differ, since a flatter band nearby can outweigh that state.", "The rest of the states lies in shells that aren't named, such as most elements' outer s, or in no orbital, as between the atoms. Most metals' empty p shells aren't projected on, so their neighbours' counts and shares take in part of that weight.", "The remaining notes are on the crystal's structure and ground state.", "In our tests on oxides, the gap in r²SCAN with a U missed measured ones by 0.5 eV on average, and was about as often too wide as too narrow.", "r²SCAN+U can choose the wrong magnetic order, or give one to a crystal that really has none."], "caution": "The crystal's structure or ground state is in some doubt; see the notes after the results.", "structure": {"cell": {"a": 5.022, "b": 7.146, "c": 9.088, "alpha": 102.76, "beta": 90.58, "gamma": 98.18}, "sites": [["Ni", "1a", 0, 0, 0], ["Ni", "2i", 0.0502, 0.9748, 0.6603], ["Cr", "2i", 0.153, 0.432, 0.2378], ["Cr", "2i", 0.4791, 0.294, 0.5215], ["Cr", "2i", 0.5015, 0.2907, 0.9088], ["O", "2i", 0.1215, 0.1799, 0.1997], ["O", "2i", 0.172, 0.1529, 0.5297], ["O", "2i", 0.1383, 0.5137, 0.7582], ["O", "2i", 0.204, 0.1367, 0.8534], ["O", "2i", 0.3054, 0.4533, 0.4256], ["O", "2i", 0.3205, 0.4438, 0.0623], ["O", "2i", 0.3039, 0.8281, 0.0238], ["O", "2i", 0.3551, 0.8311, 0.6002], ["O", "2i", 0.3872, 0.7015, 0.2857]], "relaxed_in": "r²SCAN+U (U = 2.4 eV on Ni and 1 eV on Cr)", "starting_structure": "a guess, made by putting other elements into another crystal's structure, and relaxing or resizing it with learned potentials"}, "values": {"filled_shells": {"Ni 3d": {"electrons_per_atom": 8.1, "centre_eV": -2.9, "lower_mark_eV": -5.6, "upper_mark_eV": -1.0}, "Cr 3d": {"electrons_per_atom": 3.9, "centre_eV": -4.1, "lower_mark_eV": -6.2, "upper_mark_eV": -0.7}, "O 2p": {"electrons_per_atom": 4.8, "centre_eV": -3.65, "lower_mark_eV": -6.0, "upper_mark_eV": -1.2}}, "shares_within_0.3_eV_of_the_valence_band_top_percent": {"O 2p": 50, "Cr 3d": 34, "Ni 3d": 14, "the rest": 2}, "shares_within_0.3_eV_of_the_conduction_band_bottom_percent": {"Cr 3d": 58, "O 2p": 34, "Ni 3d": 1, "the rest": 7}, "shares_of_the_highest_filled_state_percent": {"O 2p": 52, "Cr 3d": 44, "Ni 3d": 1, "the rest": 3}, "shares_of_the_lowest_empty_state_percent": {"Cr 3d": 60, "O 2p": 32, "Ni 3d": 1, "the rest": 7}}, "ground_state": {"method": "r²SCAN+U", "program": "our DFT code", "energy_above_hull_meV_per_atom": 108, "magnetic_order": "antiferromagnetic"}, "notes_on_the_results": {"notes": ["The remaining notes are on the crystal's structure and ground state.", "The electrons with a U may settle in several states, and this is the lowest that a search found in this cell."]}, "run_times": {"this_property": ["Our DFT code, r²SCAN+U single point with density of states (54 atoms, 36 k-points, 392-point k-mesh for the density of states, spin-polarised): 14 min on 16 vCPUs (AMD EPYC)."]}}